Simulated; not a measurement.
{"film": "amorphous In–Ga–Zn oxide (In:Ga:Zn = 1:4:1)", "defect": "an oxygen vacancy", "method": "Plane-wave PAW DFT in VASP 6.6.1, with the potentials In_d, Ga_d_GW, Zn, O and H, at 450 eV, in a periodic amorphous cell of about 72 metal atoms, made self-consistent at the one k-point (¼, ¼, ¼). Each run begins with a rough one in PBEsol, which in a charged cell gives a BRMIX warning, as it starts from neutral atoms. Every run is a single point at a structure that r²SCAN relaxed in our DFT code, in a cell that a learned potential had quenched. A defect's structure is a minimum from a search about one site. It needn't be the lowest there, nor its charge the stable one. The cell has one defect for about 100 O, and a uniform background cancels any charge. Its O are matched to the perfect film's by the least movement, which also names any vacant site, and a distance from the defect is from the nearest of that site and its H. The O K edge is the absorption of X-rays by one O's 1s electron, in the dipole approximation, as the mean of three polarisations. The cell is made self-consistent, without spin, with a whole 1s electron or half of one taken from that O and from the cell, in the meta-GGA r²SCAN or LAK. With that density held, the empty levels are found at four special k-points. A line's energy is its level, plus the cost in total energy of the whole hole in the same functional, plus one constant for each method, which puts crystalline ZnO's highest peak at 537.6 eV, the median of seven published spectra, which span 1.1 eV. Lines are Gaussians, 1 eV wide at half height, and there are no vibrations or excitations of a second electron. Everything is for 528 to 548 eV. The edge is where the cross-section first reaches 0.25 Mb, the mean energy is weighted by it, and a peak is a maximum that stands out by 3% of the highest. An initial-state shift is the depth of r²SCAN's 1s level with no hole, less the mean in the perfect cell. For that, the levels of the half of the atoms that lie furthest from the defect are aligned with the perfect cell's. The O is the hydroxyl's, or at a vacancy the one within 4 Å whose level the vacancy changes most, up or down. It's compared with the O at the same site of the perfect film. A film's spectrum would be the mean over all its O. In, Ga and Zn count as bonded to O within 2.65, 2.35 and 2.5 Å, and to H within 2.45, 2.2 and 2.25, and H to O within 1.3.", "film's_making": "The film is modelled by 8 cubic, periodic and stoichiometric cells of 174 atoms, with no surface and no hydrogen of their own. A learned potential cooled each from a melt, at 10 K/ps from 1,900 to 700 K, at no pressure. r²SCAN relaxed the cells to zero pressure, though a cube keeps a shear stress of about 1 GPa, and aged them: it put a vacancy (neutral, and +2) or a proton at each O, or a hydride beside each metal atom, relaxed, undid that and relaxed again, and kept any form that was over 0.04 eV lower with no O–O or metal–metal bond. A wider search can still find lower ones. A sputtered or ALD film isn't made so, and its structure may differ.", "known_errors": "At three sites in r²SCAN with a whole hole, a 3×3×3 mesh in place of the four k-points changed the cross-section by 1% on average, and moved the edge and peaks by at most 0.1 eV, though a faint peak can come or go. No larger cell was tried, and no second code has repeated a spectrum.", "lab_check": "Six measured peaks of crystalline β-Ga₂O₃, In₂O₃ and Mg(OH)₂ were compared with our nearest ones. On the scale that we had fixed beforehand, from the highest peaks of ZnO and MgO, r²SCAN's with a whole hole were 1.0 eV off on average, or 30% of the peaks' spacing, which misses our bar of 15%. That matched different peaks of MgO, so after seeing the spectra we set the scale here on ZnO alone. On it the miss is 0.5 eV (15%) with a whole hole in either functional, which is no fresh test. Half a hole does as well on the oxides, but gives no separate first peak in the hydroxide. The heights weren't checked, and we found no measured spectrum of a film like these or of a defect.", "series": "O K edges: oxygen vacancies in amorphous In–Ga–Zn oxide (In:Ga:Zn = 1:4:1)", "cell": {"name": "cell 8, site 169", "atoms_with_no_defect": "In12 Ga48 Zn12 O102", "side_Å": 12.8, "film's_density_g/cm³": 5.53}, "charge": "0", "metals_about_the_vacant_site_in_the_perfect_film": "InGa2Zn", "atoms_within_4_Å_of_the_defect_or_described_below,_by_their_numbers_in_this_cell,_xyz_in_Å": "the vacant site: 0.00 0.00 0.00; Ga 58: -0.85 -0.51 -1.15; Zn 62: 1.58 -0.71 -0.48; In 5: -1.20 -1.29 1.51; O 83: -2.44 -0.37 0.08; Ga 36: 0.46 2.74 0.32; O 95: -1.09 2.37 1.28; O 92: 2.44 -0.95 1.33; O 149: 0.62 2.44 -1.53; O 124: 1.76 1.97 1.35; O 97: -1.35 -2.30 -1.44; O 165: 2.72 0.74 -1.13; O 155: 0.37 -1.04 2.88; O 85: 0.31 -2.95 0.91; Zn 71: 1.42 0.66 2.73; O 127: -1.32 0.17 -2.90; O 125: 1.75 -2.26 -1.64; Ga 39: -0.66 1.96 -2.84; O 171: -2.12 2.30 -1.66; O 104: -2.20 0.15 2.88; Ga 45: 3.29 1.71 0.31; Ga 22: 1.66 -2.51 2.20; In 9: 0.21 -3.68 -1.09; Ga 51: 2.27 1.80 -2.62", "O": "atom 171", "is": "the most changed O within 4 Å", "neighbours_(and_how_many_O_each_metal_has)": "Ga at 1.91 Å (5 O), In at 2.06 Å (5 O), In at 2.15 Å (5 O)", "from_the_defect_Å": 3.54, "in_the_perfect_film": "Ga at 1.99 Å (5 O), Ga at 2.00 Å (5 O), In at 2.11 Å (5 O)", "moved_from_there_Å": 0.68, "initial-state_shift_in_r²SCAN_eV": -1.03, "of_which_the_change_from_the_perfect_film_eV": -0.54, "absorption_in_the_perfect_film": {"cross-section_in_Mb_at_every_0.5_eV_from_528_eV": {"r²SCAN, whole hole": "0.00 0.00 0.00 0.00 0.00 0.01 0.03 0.14 0.39 0.73 0.95 0.90 0.87 0.91 0.76 0.55 0.49 0.59 0.64 0.68 0.78 0.81 0.74 0.64 0.57 0.51 0.48 0.50 0.52 0.49 0.46 0.43 0.40 0.37 0.38 0.39 0.37 0.33 0.34 0.34 0.37", "r²SCAN, half a hole": "0.00 0.00 0.00 0.00 0.01 0.03 0.09 0.21 0.40 0.68 0.84 0.83 0.97 1.06 0.89 0.66 0.59 0.61 0.66 0.79 0.96 1.02 0.91 0.79 0.70 0.63 0.62 0.65 0.65 0.62 0.58 0.53 0.48 0.45 0.46 0.44 0.40 0.38 0.38 0.40 0.44", "LAK, whole hole": "0.00 0.00 0.00 0.00 0.00 0.01 0.04 0.15 0.41 0.72 0.93 0.87 0.82 0.85 0.72 0.54 0.50 0.60 0.62 0.64 0.75 0.79 0.71 0.61 0.53 0.49 0.48 0.50 0.52 0.48 0.45 0.43 0.39 0.36 0.37 0.37 0.35 0.33 0.33 0.33 0.35"}, "peaks_in_eV_(and_Mb)": {"r²SCAN, whole hole": "533.1 (0.96), 534.4 (0.92), 538.4 (0.81), 541.9 (0.52)", "r²SCAN, half a hole": "534.4 (1.06), 538.4 (1.02), 541.6 (0.65)", "LAK, whole hole": "533.1 (0.94), 534.4 (0.86), 538.4 (0.79), 541.9 (0.52)"}, "edge_eV": {"r²SCAN, whole hole": 531.75, "r²SCAN, half a hole": 531.64, "LAK, whole hole": 531.72}, "mean_energy_eV": {"r²SCAN, whole hole": 538.62, "r²SCAN, half a hole": 538.83, "LAK, whole hole": 538.61}}, "absorption_with_the_defect": {"cross-section_in_Mb_at_every_0.5_eV_from_528_eV": {"r²SCAN, whole hole": "0.00 0.00 0.00 0.00 0.02 0.06 0.15 0.30 0.54 0.75 0.74 0.67 0.68 0.63 0.55 0.54 0.54 0.49 0.49 0.55 0.58 0.62 0.71 0.77 0.82 0.81 0.73 0.66 0.61 0.56 0.54 0.52 0.45 0.40 0.38 0.38 0.37 0.36 0.36 0.36 0.35", "r²SCAN, half a hole": "0.00 0.00 0.00 0.01 0.05 0.11 0.20 0.35 0.58 0.73 0.71 0.71 0.76 0.74 0.67 0.62 0.54 0.49 0.54 0.59 0.61 0.70 0.76 0.82 0.90 0.91 0.89 0.87 0.79 0.74 0.72 0.65 0.56 0.50 0.47 0.45 0.42 0.41 0.42 0.42 0.43", "LAK, whole hole": "0.00 0.00 0.00 0.00 0.02 0.07 0.16 0.30 0.54 0.74 0.72 0.66 0.65 0.59 0.53 0.53 0.53 0.47 0.47 0.53 0.56 0.60 0.68 0.73 0.78 0.79 0.72 0.66 0.60 0.55 0.54 0.52 0.45 0.40 0.39 0.38 0.36 0.35 0.35 0.35 0.34"}, "peaks_in_eV_(and_Mb)": {"r²SCAN, whole hole": "532.7 (0.77), 540.2 (0.83)", "r²SCAN, half a hole": "532.6 (0.74), 534.1 (0.76), 540.3 (0.92)", "LAK, whole hole": "532.7 (0.75), 540.3 (0.80)"}, "edge_eV": {"r²SCAN, whole hole": 531.36, "r²SCAN, half a hole": 531.21, "LAK, whole hole": 531.35}, "mean_energy_eV": {"r²SCAN, whole hole": 538.96, "r²SCAN, half a hole": 539.16, "LAK, whole hole": 538.97}}, "change_from_the_perfect_film_eV": {"edge": {"r²SCAN, whole hole": -0.39, "r²SCAN, half a hole": -0.43, "LAK, whole hole": -0.38}, "mean energy": {"r²SCAN, whole hole": 0.34, "r²SCAN, half a hole": 0.33, "LAK, whole hole": 0.36}}, "run_times": ["r²SCAN ground state, with core levels and field gradients, in VASP, 2 runs (173 to 174 atoms): 725 to 799 s each on 16 vCPUs (AMD EPYC, Intel Xeon).", "r²SCAN single point with a core hole, and its absorption at that density, in VASP, 2 runs (173 to 174 atoms): 1,953 to 2,543 s each on 16 vCPUs (AMD EPYC, Intel Xeon).", "r²SCAN single point with half a core hole, and its absorption at that density, in VASP, 2 runs (173 to 174 atoms): 3,162 to 3,184 s each on 16 vCPUs (Intel Xeon).", "LAK single point with a core hole, and its absorption at that density, in VASP, 2 runs (173 to 174 atoms): 2,355 to 3,382 s each on 16 vCPUs (AMD EPYC).", "LAK ground state, with core levels and field gradients, in VASP, 2 runs (173 to 174 atoms): 820 to 849 s each on 16 vCPUs (AMD EPYC)."]}